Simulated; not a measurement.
{"formula": "SbI3", "space_group": "R-3", "property": "relaxed structure and ground state", "method": {"name": "revPBE+D3", "program": "dft", "in_general": "The crystal is relaxed with density functional theory in a plane-wave PAW code, using revPBE+D3, with spin. That is revPBE, a GGA functional, with the D3(BJ) correction for dispersion forces. DFT starts from a learned potential's guess (PET-MAD or PET-OMat) where that lies near the starting structure, and from the starting structure too where the guess goes far. A few collinear magnetic orders are tried wherever a moment survives, and the relaxation keeps the starting symmetry unless such an order lowers it. All this is at 0 K, for perfectly ordered crystals, without zero-point energy, spin–orbit coupling or a Hubbard U.", "caveats": ["Spin–orbit coupling, which is left out, may narrow this gap. In our tests on 207 iodides, pooled over methods from PBE and r²SCAN to hybrids and G₀W₀, it took 0.2 eV off the gap in the median, and up to 0.5."]}, "values": {"volume_Å3_per_atom": 39.26, "density_g_per_cm3": 5.31, "formation_energy_eV_per_atom": -0.318, "band_gap_eV": 2.01, "least_direct_gap_eV": 2.03, "magnetic_order": "none"}, "structure": {"cell": {"a": 7.323, "c": 20.288}, "sites": [["Sb", "6c", 0, 0, 0.1672], ["I", "18f", -0.0029, 0.335, 0.9208]], "relaxed_in": "revPBE+D3", "starting_structure": "a measured one from the Crystallography Open Database", "before_relaxation": {"space_group": "R-3", "cell": {"a": 7.48, "c": 20.9}, "sites": [["Sb", "6c", 0, 0, 0.182], ["I", "18f", 0.002, 0.3415, 0.9195]]}}, "measured": ["Measured at an unlisted temperature: a = 7.480 Å and c = 20.900 Å (Zeitschrift für Kristallographie 123, 67, 1966; COD 8104286). The relaxed volume is 7.0% smaller. In the measured cell, the relaxed fractional coordinates put every atom within 0.31 Å of its measured place."], "notes_on_the_results": {"notes": ["Relaxed SbI₃: space group R-3, 8 atoms in the primitive cell, 39.26 Å³ per atom, 5.31 g/cm³", "Neighbours: Sb has 6 I (3 at 3.02 and 3 at 3.04 Å) [SbI₆ octahedron]. I has 2 Sb at 3.02 and 3.04 Å (89° apart).", "The strongest bonds, judged by their lengths, form layers, and the shortest contact between those is I–I at 4.01 Å.", "DFT ends in this structure both from the starting structure and from a learned potential's guess.", "Formation energy: −0.318 eV per atom, from rhombohedral Sb (space group R-3m) and solid I₂ (space group Cmce).", "Magnetism: no moments survive from a start with parallel spins.", "Band gap (revPBE+D3): 2.01 eV, indirect, from a point near k = (0.08, 0.08, 0.9) to a point near k = (0, 0, 0.95). At their nearest, the two edges' k-points lie 0.14 Å⁻¹ apart. The least direct gap is 2.03 eV, at a point near k = (0, 0, 1). Spin–orbit coupling, which is left out, may narrow this gap. In our tests on 207 iodides, pooled over methods from PBE and r²SCAN to hybrids and G₀W₀, it took 0.2 eV off the gap in the median, and up to 0.5. Here k is in the reciprocal axes of the conventional cell."]}, "run_times": {"this_calculation": ["revPBE+D3 single point, 2 runs (8 atoms, 3×3×3 k-mesh, spin-polarised): 9 s each on 4 vCPUs (AMD EPYC).", "revPBE+D3 relaxation, 4 runs (8 atoms): from 15 s (25 k-points, 4 steps) to 50 s (3×3×3 k-mesh, 10 steps) on 4 vCPUs, summing to 2.5 min.", "revPBE+D3 single point with band energies, 3 runs (8 atoms, 50 k-points): from 13 s to 19 s (both of those: bands at 59 k-points) on 4 vCPUs, summing to 46 s.", "s-dftd3, D3 dispersion energies at several volumes (8 atoms): 1 s on 4 vCPUs (AMD EPYC).", "Together these used 14 vCPU-minutes."]}}